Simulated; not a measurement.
{"formula": "La3Cu2In3", "space_group": "C2/m", "property": "relaxed structure and formation energy", "method": {"name": "r²SCAN", "program": "dft", "known_error": "On alloys and other crystals with few anions or none in our tests, it missed measured formation enthalpies by 0.05 eV per atom and volumes by 1.5% on average. Its competing phases and elements may have used any of our builds. Put on one zero, their energies agreed within 0.13 meV per atom in nine of ten, but about one magnetic run in fifty ended in another state."}, "notes": ["A learned potential took the relaxation's first steps, and DFT finished it. No distortion of lower symmetry was looked for, except any that an order of spins or orbitals brings, so the crystal may be unstable against one.", "The hull is built from a list of measured and predicted phases of these elements, in the same method. Most of those were relaxed by a learned potential and then loosely by DFT, which in a few left the potential's cell as it was.", "In our tests the cohesive energies of 22 transition metals missed by 0.4 eV per atom on average, and a compound carries its elements' errors in proportion.", "The states at the Fermi level are averaged over about 0.1 eV.", "A label such as La1 counts that element's sites, in the structure's order.", "The formation energy is relative to double hcp La, fcc Cu and tetragonal In.", "Our list of phases has no other structure of this formula, so none was compared."], "values": {"formation_energy_eV_per_atom": -0.474, "energy_above_hull_meV_per_atom": 37, "cohesive_energy_eV_per_atom": 3.82, "band_gap_eV": 0.0, "states_at_fermi_level_per_eV_per_atom": 0.85, "unenhanced_sommerfeld_coefficient_mJ_per_K2_per_mol_of_atoms": 2.0, "density_g_per_cm3": 7.11, "volume_Å3_per_atom": 25.93, "magnetic_order": "none", "dimensions_of_bonding": 3, "is_polar": false, "nearest_neighbours_Å": {"Cu–In": 2.7, "La–Cu": 2.87, "La–In": 3.38}, "neighbours": {"La1": "8 In (4 at 3.38 and 4 at 3.48 Å) and 4 La (2 at 3.76 and 2 at 3.81 Å)", "La2": "4 Cu (1 at 2.87, 1 at 3.00 and 2 at 3.18 Å), 7 In (2 at 3.45, 4 at 3.53 and 1 at 3.57 Å) and 2 La at 3.76 and 3.81 Å", "Cu": "3 In (2 at 2.70 and 1 at 2.72 Å), 2 Cu at 2.81 Å and 4 La (1 at 2.87, 1 at 3.00 and 2 at 3.18 Å)", "In1": "8 La (4 at 3.48 and 4 at 3.53 Å) and 4 In (2 at 3.63 and 2 at 3.66 Å) [cuboctahedron]", "In2": "3 Cu (2 at 2.70 and 1 at 2.72 Å), 7 La at 3.38 to 3.57 Å and 2 In at 3.63 and 3.66 Å"}, "lowest_mixture_of_other_formulas": [{"formula": "LaIn", "space_group": "I4/mmm", "share_of_atoms": 0.65, "formation_energy_eV_per_atom": -0.66, "structure_is_from": "our own calculations"}, {"formula": "LaCu5In", "space_group": "Pnnm", "share_of_atoms": 0.35, "formation_energy_eV_per_atom": -0.233, "structure_is_from": "the Materials Project"}], "energy_above_that_mixture_meV_per_atom": 37}, "structure": {"cell": {"a": 17.654, "b": 4.524, "c": 5.296, "beta": 101.27}, "sites": [["La", "2a", 0, 0, 0], ["La", "4i", 0.1565, 0, 0.5955], ["Cu", "4i", 0.2298, 0, 0.1301], ["In", "2d", 0, 0.5, 0.5], ["In", "4i", 0.3552, 0, 0.9022]], "relaxed_in": "r²SCAN", "before_relaxation": {"source": "a calculated one from the Alexandria database", "space_group": "C2/m", "cell": {"a": 17.748, "b": 4.55, "c": 5.298, "beta": 101.76}, "sites": [["La", "2a", 0, 0, 0], ["La", "4i", 0.1567, 0, 0.5999], ["Cu", "4i", 0.2312, 0, 0.139], ["In", "2d", 0, 0.5, 0.5], ["In", "4i", 0.3564, 0, 0.8989]]}}, "notes_on_the_results": {"notes": ["The relaxed crystal is itself among the listed phases, one from Alexandria.", "No lower state came from starting with parallel or opposed spins. The relaxation ended with a net 0.14 μB in its cell of 8 atoms, which counts as only a trace, so the final run had no spin."]}, "run_times": {"relaxation_and_ground_state": ["The learned potential PET-MAD, first guess at the structure, which DFT may not use (8 atoms): 11 s on 4 vCPUs (Intel Xeon).", "r²SCAN single point, 8 runs (8 atoms): from 13 s (192 k-points, light settings) to 33 s (160 k-points, spin-polarised, light settings) on 4 vCPUs (AMD EPYC), summing to 2.9 min.", "r²SCAN single point, 5 runs: from 13 s (8 atoms, 480 k-points) to 32 s (16 atoms, 96 k-points, spin-polarised, light settings) on 16 vCPUs (AMD EPYC), summing to 2.1 min.", "r²SCAN relaxation, 2 runs (8 atoms, 196 k-points, spin-polarised, 7 steps): 69 to 70 s each on 16 vCPUs (AMD EPYC).", "r²SCAN single point with band energies (8 atoms, 243 k-points, bands at 311 k-points): 15 s on 16 vCPUs (AMD EPYC).", "Together these used 87 vCPU-minutes."]}}